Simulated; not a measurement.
{"formula": "ZrNi5", "space_group": "P6/mmm", "property": "Bader charges", "method": {"name": "r²SCAN, with Bader's analysis of the density", "program": "our DFT code", "known_error": "In our tests on over 100 crystals, our DFT code's and VASP's mean charges of an element differed by 0.01 e in the median, and by about 0.3 e at most, in perchlorates, where our DFT code's match a calculation with all the electrons."}, "notes": ["Sites are numbered by element in the order of the structure's list, and are given only where an element's atoms differ by 0.05 e or more.", "A Bader charge is not an oxidation state: in a salt it's usually smaller, and in an alloy it also counts how the atoms share the space.", "Our own script averages the atoms' charges, and gives any maximum of the density on a bond between two like atoms of a non-metal or metalloid to those atoms.", "Electrons between the atoms, as in an electride, count as an atom's unless the density has a maximum there."], "caution": "The crystal's structure or ground state is in some doubt; see the notes after the results.", "structure": {"cell": {"a": 4.704, "c": 3.911}, "sites": [["Zr", "1a", 0, 0, 0], ["Ni", "2c", "1/3", "2/3", 0], ["Ni", "3g", 0.5, 0, 0.5]], "relaxed_in": "r²SCAN", "starting_structure": "a calculated one from the Alexandria database"}, "values": {"mean_charges_e": {"Zr": 1.77, "Ni": -0.35}, "charges_of_unlike_sites_e": {"Ni1": -0.41, "Ni2": -0.31}, "mean_basin_volumes_Å3": {"Zr": 13.6, "Ni": 12.3}}, "ground_state": {"method": "r²SCAN", "program": "our DFT code", "energy_above_hull_meV_per_atom": 30, "magnetic_order": "ferromagnetic"}, "repeats": [{"of": "Bader's analysis", "report": ["The program critic2 divided VASP's r²SCAN density of our DFT code's structure among the atoms by Bader's method.", "Bader charges, in e, as each element's mean: Zr +1.75 and Ni −0.35.", "Where an element's atoms differ, their charges by site are: Ni1 −0.41 and Ni2 −0.31."]}], "notes_on_the_results": {"notes": ["The remaining notes are on the crystal's structure and ground state.", "The crystal lies 30 meV per atom above another structure of this formula, one from the Materials Project in space group F-43m.", "DFT often gives a metal weak moments that the real one lacks, so this one's may not be real."]}, "run_times": {"this_property": ["Our DFT code, r²SCAN single point with Bader charges (6 atoms, 1,404 k-points, spin-polarised): 51 s on 4 vCPUs (AMD EPYC)."]}}